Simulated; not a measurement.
{"formula": "Ni4B3", "space_group": "Pnma", "property": "relaxed structure and ground state", "method": {"name": "PBE+D3", "program": "dft", "in_general": "The crystal is relaxed with density functional theory in a plane-wave PAW code, using PBE+D3, with spin. That is PBE, a GGA functional, with the D3(BJ) correction for dispersion forces. DFT starts from a learned potential's guess (PET-MAD or PET-OMat) where that lies near the starting structure, and from the starting structure too where the guess goes far. A few collinear magnetic orders are tried wherever a moment survives, and the relaxation keeps the starting symmetry unless such an order lowers it. All this is at 0 K, for perfectly ordered crystals, without zero-point energy, spin–orbit coupling or a Hubbard U."}, "values": {"volume_Å3_per_atom": 8.18, "density_g_per_cm3": 7.75, "formation_energy_eV_per_atom": -0.318, "band_gap_eV": 0.0, "magnetic_order": "none"}, "structure": {"cell": {"a": 11.838, "b": 2.972, "c": 6.512}, "sites": [["Ni", "4c", 0.0503, 0.25, 0.2506], ["Ni", "4c", 0.1235, 0.25, 0.6694], ["Ni", "4c", 0.2997, 0.25, 0.8814], ["Ni", "4c", 0.3512, 0.25, 0.4924], ["B", "4c", 0.0251, 0.25, 0.9374], ["B", "4c", 0.2426, 0.25, 0.1838], ["B", "4c", 0.4609, 0.25, 0.9783]], "relaxed_in": "PBE+D3", "starting_structure": "a measured one from the Crystallography Open Database", "before_relaxation": {"space_group": "Pnma", "cell": {"a": 11.954, "b": 2.982, "c": 6.568}, "sites": [["Ni", "4c", 0.0503, 0.25, 0.249], ["Ni", "4c", 0.1244, 0.25, 0.6675], ["Ni", "4c", 0.2998, 0.25, 0.8788], ["Ni", "4c", 0.3516, 0.25, 0.4912], ["B", "4c", 0.0315, 0.25, 0.9328], ["B", "4c", 0.2435, 0.25, 0.1792], ["B", "4c", 0.4644, 0.25, 0.9815]]}}, "measured": ["Measured at an unlisted temperature: a = 11.954 Å, b = 2.982 Å and c = 6.568 Å (Acta Chemica Scandinavica, 1967; COD 1510943). The relaxed volume is 2.1% smaller. In the measured cell, the relaxed fractional coordinates put every atom within 0.09 Å of its measured place. One B atom's 2 nearest B in the measured crystal lie at a mean of 1.89 Å, and in the relaxed one the same atoms lie at a mean of 1.80 Å. Either the calculation or the measurement may be at fault, since published coordinates are often much less sure than the cell."], "notes_on_the_results": {"notes": ["Relaxed Ni₄B₃: space group Pnma, 28 atoms in the primitive cell, 8.18 Å³ per atom, 7.75 g/cm³", "Neighbours: Ni1 has 7 B at 2.06 to 2.32 Å and 6 Ni (2 at 2.47, 2 at 2.53 and 2 at 2.59 Å). Ni2 has 6 B at 2.10 to 2.18 Å and 7 Ni (1 at 2.50, 2 at 2.56 and 4 at 2.59 Å). Ni3 has 4 B (1 at 2.01, 2 at 2.03 and 1 at 2.08 Å) and 8 Ni at 2.43 to 2.61 Å. Ni4 has 6 B at 2.11 to 2.39 Å and 7 Ni at 2.43 to 2.61 Å. B1 and B3 have 2 B at 1.77 to 1.80 Å (112 to 114° apart) and 7 Ni at 2.01 to 2.18 Å. B2 has 9 Ni at 2.03 to 2.39 Å.", "Formation energy: −0.318 eV per atom, from ferromagnetic fcc Ni (space group Fm-3m) and α-rhombohedral B (space group R-3m).", "Magnetism: no moments. No lower state came from starting with parallel or opposed spins.", "Band gap (PBE+D3): none, so it is a metal. The density of states at the Fermi level, averaged over about 0.1 eV, is 0.40 per eV per atom."]}, "run_times": {"this_calculation": ["The learned potential PET-OMat, first guess at the structure, which DFT may not use (28 atoms): 8 s on 4 vCPUs (Intel Xeon).", "PBE+D3 single point, 3 runs (28 atoms): from 17 s (144 k-points, light settings) to 22 s (42 k-points, spin-polarised) on 4 vCPUs (AMD EPYC), summing to 57 s.", "PBE+D3 single point, 10 runs: from 9 s (28 atoms, 144 k-points, spin-polarised, light settings) to 55 s (56 atoms, 80 k-points, spin-polarised, light settings) on 16 vCPUs, summing to 3.8 min.", "PBE+D3 relaxation (28 atoms, 168 k-points, 6 steps): 23 s on 16 vCPUs (AMD EPYC).", "PBE+D3 single point with band energies (28 atoms, 198 k-points, bands at 190 k-points): 18 s on 16 vCPUs (AMD EPYC).", "s-dftd3, D3 dispersion energies at several volumes (28 atoms): 1 s on 4 vCPUs (Intel Xeon).", "Together these used 77 vCPU-minutes."]}}